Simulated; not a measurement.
{"pair": "Al–Kr", "atomic_numbers": [13, 36], "series": ["Short-range repulsion between Al and another atom", "Short-range repulsion between Kr and another atom"], "about": "The energy of two neutral atoms as they're pushed together, over that of the separate atoms in the same method. It sets how an ion scatters and slows in plasma etching, sputtering and implantation. Each value is that of the lowest electronic state found with the nuclei at rest. A real collision can be too fast to stay in that state, and can eject electrons, and in a solid the neighbours change the last few eV.", "method": "All-electron calculations in PySCF, spin-unrestricted, with scalar relativity (spin-free X2C), Gaussian nuclei, density fitting and no spin–orbit coupling. The basis is Dyall's uncontracted all-electron triple-zeta one, to which we added even-tempered diffuse functions, and d and f functions in its gaps. It has no counterpoise correction. Of the functionals, r²SCAN is the main one, and only ωB97M-V has a term for dispersion.", "search": "At each distance r²SCAN searched the spins and the numbers of filled σ, π, δ and φ orbitals, in the like double-zeta basis, with real orbitals and the symmetry C2v. It moved one electron at a time, tried the neighbouring distances' configurations and orbitals, and tried opposite spins on the two atoms. The other methods ranked up to twelve of its configurations within 2 eV of its lowest, in that basis. Its own lowest few and each of theirs were then run in the triple-zeta basis, where each method gives its lowest. They all start from r²SCAN's orbitals, so they can miss a state that it puts higher or lacks, as where Hartree–Fock would part the two spins further, or slide into another of the same symmetry. No solution's stability was tested, so one may be a saddle point, and too high. For each free atom, up to eight within 2 eV were run in every method. A d-block atom was also run from every high-spin filling of its s and d orbitals, and of their hybrids. Under about 100 eV, Hartree–Fock then made a like search of its own for the pair, and gives the lower of its two results. MP2 and CCSD(T) weren't run on that search's states.", "correlated_methods": "CCSD(T) is unrestricted MP2 in the triple-zeta basis, plus the difference between CCSD(T) and MP2 in the double-zeta one, without its highest empty orbitals. For the pair it's the lowest over the configurations that are lowest in r²SCAN, ωB97M-V or MP2. A run with an amplitude over 0.6 has broken down, and isn't counted, for the pair or for an atom. CCSD(T) also needs the same Hartree–Fock determinant in both bases. So under 100 eV it isn't given where a jump in the difference between their MP2 correlation energies suggests otherwise, as at about 0.2% of points. MP2 and CCSD(T) correlate the outer 29 of the 49 electrons, and are given only at distances where a gap still lies between those and the rest. In MP2 tests of four heavy pairs that freeze shallow shells, that raised the repulsion by up to 4% at 20 to 110 eV, and by up to 16% at a few eV.", "formulas": "ZBL, Kr–C and Molière aren't calculations of this pair. They're the general screened Coulomb formulas that simulators of sputtering and implantation use, with the last two on Firsov's screening length, as in SDTrimSP's manual (Mutzke et al., report IPP 2019-02).", "numerical_checks": "A sample of 89 pairs was searched again, about twice as widely. Atoms with open d shells are the hardest to search, and there is one such atom in 39 of those pairs, and two in 14. Of the sample's 1845 distances, the second search was over 0.05 eV lower at 5 (at worst by 0.08 eV, for Mg–La at 2.2 Å, or 4% of its energy of 2.11 eV), and the first at 4 (at worst by 0.12 eV, for Br–Zr at 2 Å, or 7.1% of its energy of -1.67 eV). At 24 test geometries of 12 pairs, a much finer grid, exact integrals on the same density, and dropping fewer nearly dependent functions each moved r²SCAN's repulsion by at most 0.004 eV, and at most 0.7%.", "lab_check": "This sort of pair hasn't been checked against measurements, which we have only for pairs of noble gases. Pairs of noble gases missed our check against 26 curves of 14 pairs, which were fitted to the scattering of fast beams between 1954 and 1974, and mostly come from one review (Leonas, Sov. Phys. Usp. 15, 266 (1973)). At the middles of those curves, from 0.4 to 78 eV, r²SCAN's closest approach is off by a mean 5.4% (the mark was 5%, the signed mean is +3.7% and the worst 13%), CCSD(T)'s by 5.4% and the ZBL formula's by 9.7%. In its changes between pairs, of a mean 0.61 Å, r²SCAN is off by 21% (the mark was a third), with the right sign in 219 of the 222 over 0.1 Å.", "free_atoms_in_r²SCAN": {"Al": {"spin": 1, "highest_filled_level_eV": -3.33}, "Kr": {"spin": 0, "highest_filled_level_eV": -9.65}}, "energies_eV": [{"distance_Å": 0.2, "r²SCAN": 8891.3, "LDA": 8874.4, "PBE0": 8888.4, "ωB97M-V": 8892.5, "Hartree–Fock": 8902.6, "ZBL": 8691.7, "Kr–C": 8717.1, "Molière": 8442.4}, {"distance_Å": 0.25, "r²SCAN": 5555.2, "LDA": 5541.5, "PBE0": 5553.2, "ωB97M-V": 5556.5, "Hartree–Fock": 5566.3, "MP2": 5559.4, "ZBL": 5396.4, "Kr–C": 5472.3, "Molière": 5397.9}, {"distance_Å": 0.3, "r²SCAN": 3620.7, "LDA": 3609.5, "PBE0": 3619.0, "ωB97M-V": 3622.4, "Hartree–Fock": 3628.7, "MP2": 3623.8, "CCSD(T)": 3624.8, "ZBL": 3543.6, "Kr–C": 3634.3, "Molière": 3683.9}, {"distance_Å": 0.35, "r²SCAN": 2466.3, "LDA": 2456.4, "PBE0": 2464.6, "ωB97M-V": 2467.3, "Hartree–Fock": 2472.3, "MP2": 2468.1, "CCSD(T)": 2468.7, "ZBL": 2425.6, "Kr–C": 2511.4, "Molière": 2632.1}, {"distance_Å": 0.4, "r²SCAN": 1753.8, "LDA": 1745.0, "PBE0": 1752.3, "ωB97M-V": 1754.7, "Hartree–Fock": 1759.4, "MP2": 1755.2, "CCSD(T)": 1755.8, "ZBL": 1715.0, "Kr–C": 1788.4, "Molière": 1943.8}, {"distance_Å": 0.45, "r²SCAN": 1294.8, "LDA": 1286.8, "PBE0": 1293.6, "ωB97M-V": 1295.7, "Hartree–Fock": 1300.8, "MP2": 1296.2, "CCSD(T)": 1296.9, "ZBL": 1244.8, "Kr–C": 1304.2, "Molière": 1470.6}, {"distance_Å": 0.5, "r²SCAN": 978.9, "LDA": 971.7, "PBE0": 978.1, "ωB97M-V": 979.9, "Hartree–Fock": 985.7, "MP2": 980.3, "CCSD(T)": 981.2, "ZBL": 923.1, "Kr–C": 970.1, "Molière": 1132.9}, {"distance_Å": 0.6, "r²SCAN": 563.0, "LDA": 558.1, "PBE0": 562.5, "ωB97M-V": 563.8, "Hartree–Fock": 567.0, "MP2": 563.1, "CCSD(T)": 563.6, "ZBL": 534.3, "Kr–C": 562.8, "Molière": 698.6}, {"distance_Å": 0.7, "r²SCAN": 333.3, "LDA": 329.7, "PBE0": 333.0, "ωB97M-V": 333.8, "Hartree–Fock": 336.0, "MP2": 332.9, "CCSD(T)": 333.1, "ZBL": 325.7, "Kr–C": 343.3, "Molière": 446.2}, {"distance_Å": 0.8, "r²SCAN": 210.5, "LDA": 207.7, "PBE0": 210.4, "ωB97M-V": 211.0, "Hartree–Fock": 213.0, "MP2": 210.4, "CCSD(T)": 210.5, "ZBL": 206.3, "Kr–C": 217.6, "Molière": 291.7}, {"distance_Å": 0.9, "r²SCAN": 141.0, "LDA": 138.6, "PBE0": 140.9, "ωB97M-V": 141.4, "Hartree–Fock": 143.1, "MP2": 140.8, "CCSD(T)": 140.9, "ZBL": 134.7, "Kr–C": 142.1, "Molière": 194.0}, {"distance_Å": 1.0, "r²SCAN": 97.93, "LDA": 95.85, "PBE0": 97.88, "ωB97M-V": 98.28, "Hartree–Fock": 100.0, "MP2": 97.88, "CCSD(T)": 98.04, "ZBL": 90.01, "Kr–C": 94.99, "Molière": 130.7}, {"distance_Å": 1.1, "r²SCAN": 68.99, "LDA": 67.12, "PBE0": 68.92, "ωB97M-V": 69.26, "Hartree–Fock": 70.97, "MP2": 68.95, "CCSD(T)": 69.14, "ZBL": 61.39, "Kr–C": 64.65, "Molière": 88.93}, {"distance_Å": 1.2, "r²SCAN": 48.47, "LDA": 46.8, "PBE0": 48.38, "ωB97M-V": 48.67, "Hartree–Fock": 50.28, "MP2": 48.39, "CCSD(T)": 48.59, "ZBL": 42.61, "Kr–C": 44.63, "Molière": 61.03}, {"distance_Å": 1.3, "r²SCAN": 33.81, "LDA": 32.37, "PBE0": 33.73, "ωB97M-V": 33.98, "Hartree–Fock": 35.4, "MP2": 33.72, "CCSD(T)": 33.91, "ZBL": 30.04, "Kr–C": 31.16, "Molière": 42.18}, {"distance_Å": 1.4, "r²SCAN": 23.47, "LDA": 22.26, "PBE0": 23.42, "ωB97M-V": 23.63, "Hartree–Fock": 24.86, "MP2": 23.41, "CCSD(T)": 23.58, "ZBL": 21.48, "Kr–C": 21.96, "Molière": 29.33}, {"distance_Å": 1.5, "r²SCAN": 16.28, "LDA": 15.28, "PBE0": 16.27, "ωB97M-V": 16.45, "Hartree–Fock": 17.51, "MP2": 16.27, "CCSD(T)": 16.41, "ZBL": 15.56, "Kr–C": 15.59, "Molière": 20.49}, {"distance_Å": 1.6, "r²SCAN": 11.33, "LDA": 10.5, "PBE0": 11.34, "ωB97M-V": 11.5, "Hartree–Fock": 12.41, "MP2": 11.36, "CCSD(T)": 11.48, "ZBL": 11.41, "Kr–C": 11.13, "Molière": 14.39}, {"distance_Å": 1.8, "r²SCAN": 5.596, "LDA": 4.999, "PBE0": 5.625, "ωB97M-V": 5.762, "Hartree–Fock": 6.452, "MP2": 5.68, "CCSD(T)": 5.762, "ZBL": 6.344, "Kr–C": 5.76, "Molière": 7.169}, {"distance_Å": 2.0, "r²SCAN": 2.846, "LDA": 2.383, "PBE0": 2.875, "ωB97M-V": 2.997, "Hartree–Fock": 3.554, "MP2": 2.96, "CCSD(T)": 3.017, "ZBL": 3.664, "Kr–C": 3.025, "Molière": 3.617}, {"distance_Å": 2.2, "r²SCAN": 1.482, "LDA": 1.097, "PBE0": 1.5, "ωB97M-V": 1.601, "Hartree–Fock": 2.072, "MP2": 1.597, "CCSD(T)": 1.643, "ZBL": 2.185, "Kr–C": 1.607, "Molière": 1.844}, {"distance_Å": 2.4, "r²SCAN": 0.779, "LDA": 0.447, "PBE0": 0.781, "ωB97M-V": 0.857, "Hartree–Fock": 1.259, "MP2": 0.874, "CCSD(T)": 0.916, "ZBL": 1.337, "Kr–C": 0.861, "Molière": 0.947}, {"distance_Å": 2.6, "r²SCAN": 0.405, "LDA": 0.12, "PBE0": 0.396, "ωB97M-V": 0.446, "Hartree–Fock": 0.781, "MP2": 0.471, "CCSD(T)": 0.51, "ZBL": 0.835, "Kr–C": 0.465, "Molière": 0.49}, {"distance_Å": 2.8, "r²SCAN": 0.201, "LDA": -0.037, "PBE0": 0.188, "ωB97M-V": 0.215, "Hartree–Fock": 0.486, "MP2": 0.24, "CCSD(T)": 0.276, "ZBL": 0.53, "Kr–C": 0.252, "Molière": 0.255}, {"distance_Å": 3.0, "r²SCAN": 0.088, "LDA": -0.102, "PBE0": 0.078, "ωB97M-V": 0.088, "Hartree–Fock": 0.3, "MP2": 0.109, "CCSD(T)": 0.141, "ZBL": 0.341, "Kr–C": 0.138, "Molière": 0.134}, {"distance_Å": 3.25, "r²SCAN": 0.018, "LDA": -0.118, "PBE0": 0.014, "ωB97M-V": 0.011, "Hartree–Fock": 0.161, "MP2": 0.025, "CCSD(T)": 0.053, "ZBL": 0.2, "Kr–C": 0.065, "Molière": 0.06}], "closest_approach": {"about": "The turning point of a head-on collision with that energy in the centre-of-mass frame, by interpolating each method's energies.", "values": [{"energy_eV": 1, "distance_Å": {"r²SCAN": 2.322, "LDA": 2.223, "PBE0": 2.325, "ωB97M-V": 2.351, "Hartree–Fock": 2.496, "MP2": 2.355, "CCSD(T)": 2.37, "ZBL": 2.522, "Kr–C": 2.352, "Molière": 2.384}, "formulas'_errors_in_%_of_r²SCAN's_distance": {"ZBL": 8.6, "Kr–C": 1.3, "Molière": 2.6}, "of_the_methods_but_Hartree–Fock": {"spread_in_%_of_r²SCAN's_distance": 6.3, "against_ZBL": "all stop the atoms closer together"}}, {"energy_eV": 3, "distance_Å": {"r²SCAN": 1.984, "LDA": 1.938, "PBE0": 1.987, "ωB97M-V": 2.0, "Hartree–Fock": 2.061, "MP2": 1.996, "CCSD(T)": 2.002, "ZBL": 2.076, "Kr–C": 2.003, "Molière": 2.055}, "formulas'_errors_in_%_of_r²SCAN's_distance": {"ZBL": 4.6, "Kr–C": 0.9, "Molière": 3.6}, "of_the_methods_but_Hartree–Fock": {"spread_in_%_of_r²SCAN's_distance": 3.2, "against_ZBL": "all stop the atoms closer together"}}, {"energy_eV": 10, "distance_Å": {"r²SCAN": 1.635, "LDA": 1.613, "PBE0": 1.635, "ωB97M-V": 1.64, "Hartree–Fock": 1.664, "MP2": 1.636, "CCSD(T)": 1.639, "ZBL": 1.644, "Kr–C": 1.632, "Molière": 1.704}, "formulas'_errors_in_%_of_r²SCAN's_distance": {"ZBL": 0.5, "Kr–C": -0.2, "Molière": 4.2}, "of_the_methods_but_Hartree–Fock": {"spread_in_%_of_r²SCAN's_distance": 1.6, "against_ZBL": "all stop the atoms closer together"}}, {"energy_eV": 30, "distance_Å": {"r²SCAN": 1.333, "LDA": 1.32, "PBE0": 1.332, "ωB97M-V": 1.334, "Hartree–Fock": 1.347, "MP2": 1.332, "CCSD(T)": 1.334, "ZBL": 1.3, "Kr–C": 1.311, "Molière": 1.394}, "formulas'_errors_in_%_of_r²SCAN's_distance": {"ZBL": -2.4, "Kr–C": -1.7, "Molière": 4.6}, "of_the_methods_but_Hartree–Fock": {"spread_in_%_of_r²SCAN's_distance": 1.0, "against_ZBL": "all stop the atoms farther apart"}}, {"energy_eV": 100, "distance_Å": {"r²SCAN": 0.994, "LDA": 0.988, "PBE0": 0.994, "ωB97M-V": 0.995, "Hartree–Fock": 1.0, "MP2": 0.994, "CCSD(T)": 0.994, "ZBL": 0.973, "Kr–C": 0.987, "Molière": 1.069}, "formulas'_errors_in_%_of_r²SCAN's_distance": {"ZBL": -2.1, "Kr–C": -0.7, "Molière": 7.6}, "of_the_methods_but_Hartree–Fock": {"spread_in_%_of_r²SCAN's_distance": 0.7, "against_ZBL": "all stop the atoms farther apart"}}, {"energy_eV": 300, "distance_Å": {"r²SCAN": 0.722, "LDA": 0.719, "PBE0": 0.722, "ωB97M-V": 0.722, "Hartree–Fock": 0.724, "MP2": 0.722, "CCSD(T)": 0.722, "ZBL": 0.717, "Kr–C": 0.729, "Molière": 0.793}, "formulas'_errors_in_%_of_r²SCAN's_distance": {"ZBL": -0.6, "Kr–C": 1.0, "Molière": 9.9}, "of_the_methods_but_Hartree–Fock": {"spread_in_%_of_r²SCAN's_distance": 0.4, "against_ZBL": "all stop the atoms farther apart"}}, {"energy_eV": 1000, "distance_Å": {"r²SCAN": 0.4962, "LDA": 0.4949, "PBE0": 0.4961, "ωB97M-V": 0.4964, "Hartree–Fock": 0.4974, "MP2": 0.4965, "CCSD(T)": 0.4966, "ZBL": 0.4863, "Kr–C": 0.4947, "Molière": 0.525}, "formulas'_errors_in_%_of_r²SCAN's_distance": {"ZBL": -2.0, "Kr–C": -0.3, "Molière": 5.8}, "of_the_methods_but_Hartree–Fock": {"spread_in_%_of_r²SCAN's_distance": 0.3, "against_ZBL": "all stop the atoms farther apart"}}, {"energy_eV": 3000, "distance_Å": {"r²SCAN": 0.3238, "LDA": 0.3233, "PBE0": 0.3237, "ωB97M-V": 0.3238, "Hartree–Fock": 0.3241, "MP2": 0.3239, "CCSD(T)": 0.3238, "ZBL": 0.3214, "Kr–C": 0.3254, "Molière": 0.3299}, "formulas'_errors_in_%_of_r²SCAN's_distance": {"ZBL": -0.7, "Kr–C": 0.5, "Molière": 1.9}, "of_the_methods_but_Hartree–Fock": {"spread_in_%_of_r²SCAN's_distance": 0.2, "against_ZBL": "all stop the atoms farther apart"}}]}, "momentum_transfer_cross_section": {"about": "The classical scattering integral of 1 − cos θ over the impact area, at that energy in the centre-of-mass frame, by our own quadrature. A calculated curve counts only where it's positive, so the pair's attraction is left out. The nuclear stopping is the energy that the moving atom loses to one at rest, integrated over the impact area, and so is that area times half its loss in a head-on collision. It's for the elements' mean masses, and leaves out electronic stopping.", "values": [{"energy_eV": 100, "area_Å²": {"r²SCAN": 3.79, "LDA": 3.74, "PBE0": 3.79, "ωB97M-V": 3.8, "Hartree–Fock": 3.84, "MP2": 3.79, "CCSD(T)": 3.79, "ZBL": 3.57, "Kr–C": 3.67, "Molière": 4.26}, "formulas'_errors_in_%_of_r²SCAN's_area": {"ZBL": -5.9, "Kr–C": -3.3, "Molière": 12.2}, "nuclear_stopping": {"Al on Kr": {"energy_in_the_laboratory_eV": 132, "eV_Å²": {"r²SCAN": 185.0, "ZBL": 174.0}}, "Kr on Al": {"energy_in_the_laboratory_eV": 411, "eV_Å²": {"r²SCAN": 574.0, "ZBL": 540.0}}}}, {"energy_eV": 300, "area_Å²": {"r²SCAN": 2.06, "LDA": 2.04, "PBE0": 2.06, "ωB97M-V": 2.06, "Hartree–Fock": 2.07, "MP2": 2.05, "CCSD(T)": 2.05, "ZBL": 2.01, "Kr–C": 2.07, "Molière": 2.46}, "formulas'_errors_in_%_of_r²SCAN's_area": {"ZBL": -2.3, "Kr–C": 0.9, "Molière": 19.6}, "nuclear_stopping": {"Al on Kr": {"energy_in_the_laboratory_eV": 397, "eV_Å²": {"r²SCAN": 300.0, "ZBL": 294.0}}, "Kr on Al": {"energy_in_the_laboratory_eV": 1232, "eV_Å²": {"r²SCAN": 933.0, "ZBL": 912.0}}}}, {"energy_eV": 1000, "area_Å²": {"r²SCAN": 1.0, "LDA": 0.995, "PBE0": 0.999, "ωB97M-V": 1.0, "Hartree–Fock": 1.0, "MP2": 1.0, "CCSD(T)": 1.0, "ZBL": 0.968, "Kr–C": 1.0, "Molière": 1.16}, "formulas'_errors_in_%_of_r²SCAN's_area": {"ZBL": -3.2, "Kr–C": 0.2, "Molière": 16.3}, "nuclear_stopping": {"Al on Kr": {"energy_in_the_laboratory_eV": 1322, "eV_Å²": {"r²SCAN": 487.0, "ZBL": 472.0}}, "Kr on Al": {"energy_in_the_laboratory_eV": 4106, "eV_Å²": {"r²SCAN": 1510.0, "ZBL": 1460.0}}}}, {"energy_eV": 3000, "area_Å²": {"r²SCAN": 0.457, "LDA": 0.455, "PBE0": 0.456, "ωB97M-V": 0.457, "Hartree–Fock": 0.458, "MP2": 0.457, "CCSD(T)": 0.457, "ZBL": 0.447, "Kr–C": 0.461, "Molière": 0.498}, "formulas'_errors_in_%_of_r²SCAN's_area": {"ZBL": -2.1, "Kr–C": 1.0, "Molière": 9.0}, "nuclear_stopping": {"Al on Kr": {"energy_in_the_laboratory_eV": 3966, "eV_Å²": {"r²SCAN": 667.0, "ZBL": 653.0}}, "Kr on Al": {"energy_in_the_laboratory_eV": 12317, "eV_Å²": {"r²SCAN": 2070.0, "ZBL": 2030.0}}}}]}, "electronic_states": {"about": "In r²SCAN. The screening is the energy as a share of the bare nuclei's repulsion. The spin is the excess of electrons with one spin over those with the other, or 2S. Where S² is well over S(S + 1), the determinant mixes several spin states, and its spin needn't be the true ground state's. Other methods' spins are given where their lowest configuration's differs. A dipole is positive if the second atom's end is. The next configuration's energy is over the lowest's, and is given only where one that was run lies within 1 eV. It has to differ in its numbers of σ, π, δ or φ electrons, or of doubly filled orbitals.", "values": [{"distance_Å": 0.2, "screening": 0.264, "electrons": "21 σ, 20 π, 8 δ", "spin": 1, "S²": 0.75, "highest_filled_level_eV": -4.32, "dipole_D": -0.07, "starts_tried": 8}, {"distance_Å": 0.25, "screening": 0.206, "electrons": "22 σ, 20 π, 7 δ", "spin": 1, "S²": 0.75, "highest_filled_level_eV": -4.27, "dipole_D": 2.25, "next_configuration_eV": 0.24, "starts_tried": 21}, {"distance_Å": 0.3, "screening": 0.161, "electrons": "21 σ, 22 π, 6 δ", "spin": 5, "S²": 8.75, "highest_filled_level_eV": -3.76, "dipole_D": -0.76, "spin_in_other_methods": {"ωB97M-V": 3}, "next_configuration_eV": 0.59, "starts_tried": 18}, {"distance_Å": 0.35, "screening": 0.128, "electrons": "22 σ, 21 π, 6 δ", "spin": 3, "S²": 3.76, "highest_filled_level_eV": -4.15, "dipole_D": 1.59, "next_configuration_eV": 0.37, "starts_tried": 16}, {"distance_Å": 0.4, "screening": 0.104, "electrons": "22 σ, 21 π, 6 δ", "spin": 3, "S²": 3.76, "highest_filled_level_eV": -3.33, "dipole_D": 1.88, "next_configuration_eV": 0.84, "starts_tried": 18}, {"distance_Å": 0.45, "screening": 0.0865, "electrons": "22 σ, 21 π, 6 δ", "spin": 3, "S²": 3.76, "highest_filled_level_eV": -2.7, "dipole_D": 2.16, "next_configuration_eV": 0.34, "starts_tried": 19}, {"distance_Å": 0.5, "screening": 0.0726, "electrons": "22 σ, 21 π, 6 δ", "spin": 3, "S²": 3.76, "highest_filled_level_eV": -2.17, "dipole_D": 2.31, "spin_in_other_methods": {"LDA": 1, "ωB97M-V": 1}, "next_configuration_eV": 0.21, "starts_tried": 20}, {"distance_Å": 0.6, "screening": 0.0501, "electrons": "23 σ, 20 π, 6 δ", "spin": 3, "S²": 3.75, "highest_filled_level_eV": -2.72, "dipole_D": 2.17, "next_configuration_eV": 0.29, "starts_tried": 23}, {"distance_Å": 0.7, "screening": 0.0346, "electrons": "24 σ, 20 π, 5 δ", "spin": 1, "S²": 0.75, "highest_filled_level_eV": -3.28, "dipole_D": 3.32, "next_configuration_eV": 0.44, "starts_tried": 16}, {"distance_Å": 0.8, "screening": 0.025, "electrons": "24 σ, 20 π, 5 δ", "spin": 1, "S²": 0.76, "highest_filled_level_eV": -2.59, "dipole_D": 3.46, "next_configuration_eV": 0.2, "starts_tried": 19}, {"distance_Å": 0.9, "screening": 0.0188, "electrons": "24 σ, 21 π, 4 δ", "spin": 1, "S²": 0.84, "highest_filled_level_eV": -2.65, "dipole_D": 5.04, "next_configuration_eV": 0.33, "starts_tried": 14}, {"distance_Å": 1.0, "screening": 0.0145, "electrons": "24 σ, 21 π, 4 δ", "spin": 1, "S²": 0.8, "highest_filled_level_eV": -2.5, "dipole_D": 5.21, "next_configuration_eV": 0.87, "starts_tried": 14}, {"distance_Å": 1.1, "screening": 0.0113, "electrons": "24 σ, 21 π, 4 δ", "spin": 1, "S²": 0.78, "highest_filled_level_eV": -2.38, "dipole_D": 5.34, "starts_tried": 13}, {"distance_Å": 1.2, "screening": 0.00863, "electrons": "24 σ, 21 π, 4 δ", "spin": 1, "S²": 0.78, "highest_filled_level_eV": -2.31, "dipole_D": 5.44, "starts_tried": 13}, {"distance_Å": 1.3, "screening": 0.00652, "electrons": "24 σ, 21 π, 4 δ", "spin": 1, "S²": 0.77, "highest_filled_level_eV": -2.31, "dipole_D": 5.51, "starts_tried": 13}, {"distance_Å": 1.4, "screening": 0.00488, "electrons": "24 σ, 21 π, 4 δ", "spin": 1, "S²": 0.77, "highest_filled_level_eV": -2.36, "dipole_D": 5.54, "starts_tried": 13}, {"distance_Å": 1.5, "screening": 0.00362, "electrons": "24 σ, 21 π, 4 δ", "spin": 1, "S²": 0.77, "highest_filled_level_eV": -2.43, "dipole_D": 5.54, "starts_tried": 12}, {"distance_Å": 1.6, "screening": 0.00269, "electrons": "24 σ, 21 π, 4 δ", "spin": 1, "S²": 0.77, "highest_filled_level_eV": -2.51, "dipole_D": 5.48, "starts_tried": 10}, {"distance_Å": 1.8, "screening": 0.00149, "electrons": "24 σ, 21 π, 4 δ", "spin": 1, "S²": 0.77, "highest_filled_level_eV": -2.64, "dipole_D": 5.15, "starts_tried": 9}, {"distance_Å": 2.0, "screening": 0.000845, "electrons": "24 σ, 21 π, 4 δ", "spin": 1, "S²": 0.77, "highest_filled_level_eV": -2.74, "dipole_D": 4.56, "starts_tried": 9}, {"distance_Å": 2.2, "screening": 0.000484, "electrons": "24 σ, 21 π, 4 δ", "spin": 1, "S²": 0.77, "highest_filled_level_eV": -2.84, "dipole_D": 3.83, "starts_tried": 8}, {"distance_Å": 2.4, "screening": 0.000278, "electrons": "24 σ, 21 π, 4 δ", "spin": 1, "S²": 0.77, "highest_filled_level_eV": -2.92, "dipole_D": 3.07, "starts_tried": 8}, {"distance_Å": 2.6, "screening": 0.000156, "electrons": "24 σ, 21 π, 4 δ", "spin": 1, "S²": 0.76, "highest_filled_level_eV": -3.0, "dipole_D": 2.37, "starts_tried": 7}, {"distance_Å": 2.8, "screening": 8.35e-05, "electrons": "24 σ, 21 π, 4 δ", "spin": 1, "S²": 0.76, "highest_filled_level_eV": -3.08, "dipole_D": 1.76, "next_configuration_eV": 0.85, "starts_tried": 7}, {"distance_Å": 3.0, "screening": 3.92e-05, "electrons": "24 σ, 21 π, 4 δ", "spin": 1, "S²": 0.76, "highest_filled_level_eV": -3.14, "dipole_D": 1.26, "next_configuration_eV": 0.6, "starts_tried": 7}, {"distance_Å": 3.25, "screening": 8.51e-06, "electrons": "24 σ, 21 π, 4 δ", "spin": 1, "S²": 0.76, "highest_filled_level_eV": -3.21, "dipole_D": 0.82, "next_configuration_eV": 0.37, "starts_tried": 6}]}, "convergence_with_the_basis": [{"distance_Å": 0.35, "r²SCAN_eV": {"double_zeta": 2490.1, "triple_zeta": 2466.3, "quadruple_zeta": 2464.5}, "triple_over_quadruple_in_%": 0.1}, {"distance_Å": 0.7, "r²SCAN_eV": {"double_zeta": 335.0, "triple_zeta": 333.3, "quadruple_zeta": 333.0}, "triple_over_quadruple_in_%": 0.1}, {"distance_Å": 1.3, "r²SCAN_eV": {"double_zeta": 33.98, "triple_zeta": 33.81, "quadruple_zeta": 33.76}, "triple_over_quadruple_in_%": 0.1}, {"distance_Å": 2.0, "r²SCAN_eV": {"double_zeta": 2.945, "triple_zeta": 2.846, "quadruple_zeta": 2.832}, "triple_over_quadruple_in_%": 0.5}], "against_VASP": {"about": "How close VASP's PAW files can come. These are other runs than those above: r²SCAN without spin and with Fermi smearing of 0.3 eV, for the pair and its atoms, so that both codes treat spin and occupations alike. The values are free energies. VASP had its PBE-made files, a cubic box of 11 Å and the stated cutoff. Its error is against PySCF with all electrons, and includes those of its frozen cores, its overlapping spheres, its cutoff and its box, and that of PySCF's basis. The box's reached 3.5% in tests with Cs, at 3 eV. VASP's error is given as a percentage only where the all-electron repulsion is over 3 eV. A null is a run that didn't converge or finish, as VASP's may not where its spheres overlap far.", "values": [{"distance_Å": 0.8, "all_electrons_eV": 210.5, "VASP_eV": {"Al and Kr at 400 eV": 170.7, "Al_sv_GW and Kr_GW at 900 eV": null}, "error_in_%": {"Al and Kr at 400 eV": -18.9}}, {"distance_Å": 0.9, "all_electrons_eV": 141.0, "VASP_eV": {"Al and Kr at 400 eV": 130.3, "Al_sv_GW and Kr_GW at 900 eV": null}, "error_in_%": {"Al and Kr at 400 eV": -7.6}}, {"distance_Å": 1.0, "all_electrons_eV": 97.97, "VASP_eV": {"Al and Kr at 400 eV": 96.54, "Al_sv_GW and Kr_GW at 900 eV": 85.94}, "error_in_%": {"Al and Kr at 400 eV": -1.5, "Al_sv_GW and Kr_GW at 900 eV": -12.3}}, {"distance_Å": 1.1, "all_electrons_eV": 69.01, "VASP_eV": {"Al and Kr at 400 eV": 68.94, "Al_sv_GW and Kr_GW at 900 eV": 63.75}, "error_in_%": {"Al and Kr at 400 eV": -0.1, "Al_sv_GW and Kr_GW at 900 eV": -7.6}}, {"distance_Å": 1.2, "all_electrons_eV": 48.47, "VASP_eV": {"Al and Kr at 400 eV": 48.26, "Al_sv_GW and Kr_GW at 900 eV": 47.06}, "error_in_%": {"Al and Kr at 400 eV": -0.4, "Al_sv_GW and Kr_GW at 900 eV": -2.9}}, {"distance_Å": 1.3, "all_electrons_eV": 33.8, "VASP_eV": {"Al and Kr at 400 eV": 33.53, "Al_sv_GW and Kr_GW at 900 eV": 34.08}, "error_in_%": {"Al and Kr at 400 eV": -0.8, "Al_sv_GW and Kr_GW at 900 eV": 0.8}}, {"distance_Å": 1.4, "all_electrons_eV": 23.46, "VASP_eV": {"Al and Kr at 400 eV": 23.27, "Al_sv_GW and Kr_GW at 900 eV": 24.18}, "error_in_%": {"Al and Kr at 400 eV": -0.8, "Al_sv_GW and Kr_GW at 900 eV": 3.1}}, {"distance_Å": 1.5, "all_electrons_eV": 16.28, "VASP_eV": {"Al and Kr at 400 eV": 16.18, "Al_sv_GW and Kr_GW at 900 eV": 16.87}, "error_in_%": {"Al and Kr at 400 eV": -0.7, "Al_sv_GW and Kr_GW at 900 eV": 3.6}}, {"distance_Å": 1.6, "all_electrons_eV": 11.34, "VASP_eV": {"Al and Kr at 400 eV": 11.29, "Al_sv_GW and Kr_GW at 900 eV": 11.66}, "error_in_%": {"Al and Kr at 400 eV": -0.5, "Al_sv_GW and Kr_GW at 900 eV": 2.8}}, {"distance_Å": 1.8, "all_electrons_eV": 5.62, "VASP_eV": {"Al and Kr at 400 eV": 5.597, "Al_sv_GW and Kr_GW at 900 eV": 5.639}, "error_in_%": {"Al and Kr at 400 eV": -0.4, "Al_sv_GW and Kr_GW at 900 eV": 0.3}}, {"distance_Å": 2.0, "all_electrons_eV": 2.888, "VASP_eV": {"Al and Kr at 400 eV": 2.874, "Al_sv_GW and Kr_GW at 900 eV": 2.869}}]}, "notes_on_the_results": {"doubts": ["CCSD(T) gave no result at 0.25 Å, as it or its Hartree–Fock run didn't converge, or its frozen orbitals had no gap above them in the smaller basis."]}, "run_times": ["a free atom's levels in PySCF, in r²SCAN and then Hartree–Fock, to choose its frozen core, 2 runs (1 atoms): 2 to 3 s each on 16 vCPUs (AMD EPYC, Intel Xeon).", "all-electron runs of a free atom in PySCF: a search of its configurations in r²SCAN, and then LDA, PBE0, ωB97M-V, Hartree–Fock, MP2 and CCSD(T), 2 runs (1 atoms): 10 s each on 16 vCPUs (AMD EPYC).", "all-electron runs of the pair at each distance in PySCF: a search of its configurations in r²SCAN, and then LDA, PBE0, ωB97M-V, Hartree–Fock, MP2 and CCSD(T) (2 atoms): 2,142 s on 32 vCPUs (AMD EPYC).", "a search of the pair's configurations, in all-electron Hartree–Fock in PySCF (2 atoms): 318 s on 16 vCPUs (Intel Xeon).", "all-electron r²SCAN single points without spin in PySCF, of the pair and its atoms (2 atoms): 37 s on 16 vCPUs (AMD EPYC)."]}